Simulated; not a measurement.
{"formula": "Cu2In2TeS3", "space_group": "C2", "property": "electronic permittivity and Born charges", "method": {"name": "HSE06 perturbation theory, with the ions held, on the structure from r²SCAN", "program": "dft", "known_error": "In our tests of HSE06 on 19 crystals without moments, the electronic permittivity was typically 2% from the measured one, and at worst 35% too low."}, "notes": ["The structure's stability wasn't tested in HSE06.", "The remaining notes are on the crystal's structure and ground state.", "The ground state's two gaps alone don't show whether spin–orbit coupling has inverted the bands.", "r²SCAN puts Cu's and Ag's filled d levels too high, so such a compound's gap is typically 0.6 to 1.1 eV too narrow, and can close."], "caution": "Some of these results are doubtful; see the notes after them.", "structure": {"cell": {"a": 12.778, "b": 5.715, "c": 5.678, "beta": 116.22}, "sites": [["Cu", "4c", 0.1382, 0, 0.415], ["In", "4c", 0.1297, 0.4597, 0.8648], ["Te", "2a", 0, 0.7695, 0], ["S", "2b", 0, 0.1974, 0.5], ["S", "4c", 0.2498, 0.7282, 0.7255]], "relaxed_in": "r²SCAN", "starting_structure": "a calculated one from the Open Quantum Materials Database"}, "values": {"electronic_permittivity": null, "refractive_index": null, "principal_refractive_indices": null, "birefringence": null, "reflectance_below_the_gap": null, "electronic_polarisability_Å3_per_formula_unit": null, "electronic_permittivity_tensor": null, "born_charges_e": null}, "ground_state": {"method": "r²SCAN", "program": "dft", "energy_above_hull_meV_per_atom": 29, "magnetic_order": "none"}, "notes_on_the_results": {"notes": ["The numbers that follow are only as calculated, and are too unsure to count as results. The response to a field didn't converge with the k-points of our usual mesh, and no finer one was run.", "Electronic permittivity ε∞, with the ions held: 7.42 along b, and from 7.24 to 7.30 in the plane of a and c, with a mean of 7.32. Well below the gap and above the vibrations, the mean gives a refractive index of 2.705, and the birefringence is 0.032.", "Born charges in e, as means over directions: Cu +0.90, In +2.92, Te −1.35 (principal values −1.89, −1.17 and −0.99), S1 −2.15 (principal values −2.96, −1.96 and −1.52), S2 −2.07 (principal values −2.76, −1.93 and −1.52).", "Where the gap without exact exchange is narrow or closed, as it is here, HSE06's electronic permittivity can be far off.", "Spin–orbit coupling may invert the bands, and these values, which leave it out, could then be far off."]}, "run_times": {"this_property": ["HSE06 single point (8 atoms, 48 k-points): 22 s on 16 vCPUs (AMD EPYC).", "HSE06 DFPT permittivity and Born charges with their ground state (8 atoms, 48 k-points): 14 min on 16 vCPUs (AMD EPYC).", "Together these used 3.9 vCPU-hours."]}}